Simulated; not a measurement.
{"property": "core-level binding energies and their shifts (XPS)", "surface": "hydroxylated hexagonal La₂O₃(0001), with 10.0 OH per nm²", "species": "What this step leaves on the surface.", "step": "First ligand exchange, on hydroxylated hexagonal La₂O₃(0001), with 10.0 OH per nm²: AlCl₃ monomer binds at O–H and loses Cl as HCl", "equation": "O–H* + AlCl₃ → O–AlCl₂* + HCl", "notation": "A star marks what is bound to the surface. AlCl₃ arrives as a monomer. Such compounds can form dimers or chains, and the energies leave out what it takes to part those.", "molecules": ["AlCl₃, aluminium trichloride", "HCl, hydrogen chloride"], "structure_from": "r²SCAN+rVV10 in our DFT code relaxed it, after a search with a learned potential. In that functional the step's energy is -2.43 eV, where a negative one is downhill. That doesn't show that the step occurs, and the product may have lower forms.", "series": ["Core levels after a step on several surfaces: AlCl₃ monomer binds at X–H and loses Cl as HCl, changing the surface", "Core levels after a step on hydroxylated hexagonal La₂O₃(0001), with 10.0 OH per nm²: AlL₃ binds at O–H and loses L as HL, changing the ligand L", "Core levels after a step on hydroxylated hexagonal La₂O₃(0001), with 10.0 OH per nm²: AlCl₃ monomer loses one Cl after another, the first as it arrives from the gas, changing the number of ligands already lost"], "slab": "The slab was cut from the bulk crystal, with 2 layers of five planes, of which the lowest is held. Water was split on it, at places that were sought with the learned potential PET-MAD and ranked in r²SCAN+rVV10. Its top layer is an oxyhydroxide, with one OH in twelve buried. Its back is bare and relaxed. Here its cell has 60 O, 36 La, 11 H, Al and 2 Cl in all, on 1.20 nm², which makes 0.83 of the added species per nm². The ending has many forms. This is the lowest that a search found in this cell, and an adsorbate may bring about a lower one. The clean face is metastable, as a rearranged form of a slab of 108 atoms lies about 0.2 eV lower in r²SCAN+rVV10.", "definition": "A binding energy is the energy that takes one electron out of that atom's core shell, with the other electrons relaxed and the nuclei held, as in the main line of an X-ray photoelectron spectrum (XPS). It counts from the clean face's vacuum level, with the substrate's own lines held where they are on the clean face, as spectra are aligned in practice. A measured spectrum counts from the sample's Fermi level, and so lies several eV lower, so it's the distances between the lines here, the substrate's included, that compare with one. A shift is this line less the other, so that a positive one is a higher binding energy. Its initial-state part is the change in the depth of the shell's Kohn–Sham level without a hole, and its final-state part is the rest, which is negative where the hole is better screened. Satellites, multiplets and vibrations are left out.", "method": "Plane-wave PAW DFT in VASP 6.6.1, in r²SCAN, HSE06 and PBEsol, all on that one structure, with a cutoff of 450 eV, real-space projectors, Gaussian smearing of 0.05 eV, the Γ point, and the Coulomb kernel cut off across the vacuum. The PAW files are O, La, H, Al_GW and Cl_GW. Each energy is the difference of two self-consistent total energies, with and without the hole (ΔSCF). The hole is spherical and has no spin, and the rest of the core is frozen. The runs have no spin. The electron leaves the slab. Our own classical correction turns the thin slab, with a hole in every cell, into a thick solid with one hole. It treats the hole as a charge in a layered dielectric (after Komsa and Pasquarello, Phys. Rev. Lett. 110, 095505, 2013), whose permittivity is the slab's own answer to a field in r²SCAN. With a hole the bands' fillings are held, with few or no empty bands, so VASP's warnings of too few bands and of their order are expected. The energy is minimised until a step gains under 3 meV, or for at most 16 steps (twice, if those still gain over 30), in PBEsol from the ground state's orbitals, and then in each other functional from the last one's. That aims at the state which grows out of the ground state, though where the hole pulls an empty level down, electrons can drift into it. Charges are Bader's, from critic2, and count the hole's own. They're only a rough guide to a shift, since a hole makes its atom's basin swell, and the border between two atoms of one element moves easily. So a species' gain of Bader electrons overstates what the hole draws from the slab, most of all where its atom is bonded to the surface. A bond here is a distance within about 0.4 Å of the sum of two covalent radii. For H that is 0.3 Å, so a line's fragment may be named without an H that bridges to the surface.", "scale": "The calculation gives only differences, so each functional is made to match one measured line of each element, which no shift depends on: Al 2p3/2 at 72.7 eV from the Fermi level in aluminium (as given by Preobrajenski et al., 2021), with HSE06 made to match r²SCAN on AlCl3 gas instead; Cl 2p3/2 at 207.39 eV in HCl gas (as given by Beach, 1985); O 1s at 539.9 eV in H2O gas (as given by Ozaki et al., 2016). ", "known_errors": "Our lab check was on OH, water and small molecules on oxides, half of them on TiO₂. r²SCAN missed 14 measured shifts between two lines of one element in one sample by 0.30 eV on average, or 11% of their mean size (HSE06 by 0.31 eV and PBEsol by 0.29 eV), and by 1.1 at most, and had the right sign in 14 of the 14 of 0.2 eV or more. It missed 4 distances between lines of unlike elements by 0.34 eV on average, or 0.16% (HSE06 by 0.26 eV and PBEsol by 0.53 eV), and by 0.5 at most. That met our own marks. It had no case like this one, with such a species on this sort of substrate, so these values' errors may be larger. The scale of Al is set in a metallic crystal, and carries over to other materials less well. On such scales r²SCAN's binding energies of gases were off from measurements by -0.1 to +0.1 eV for Sn, -1.2 to -0.3 eV for Ti, -1.1 to -0.3 eV for Cr, +0.3 to +0.4 eV for Fe and +0.2 to +0.9 eV for Co (at most 0.3%), and no other element was tested. A distance between such a line and another element's has that error too, and shifts between like compounds should be surer. On the molecules by which we chose the PAW files, r²SCAN's shifts differed on average from those of all-electron PySCF, whose whole core relaxes, by 0.15 eV for Al (6%; 6 molecules; 0.09 eV in the final-state part alone), 0.09 eV for Cl (3%; 7 molecules; 0.03 eV in the final-state part alone) and 0.03 eV for O (2%; 8 molecules; 0.05 eV in the final-state part alone). In tests on a few insulators and semiconductors, a line moved by 0.03 eV on average and 0.16 at most with the holes twice as far apart, at the same coverage (21 holes, in PBEsol); by 0.03 eV on average and 0.10 at most with a thicker slab (9 holes, in PBEsol); by 0.01 eV on average and 0.08 at most with a finer k-mesh (15 holes, in PBEsol); by 0.03 eV on average and 0.13 at most with a cutoff of 600 eV and exact projectors (9 holes, in r²SCAN). Between our thin slabs of one compound, the distance of the substrate's own lines from each other varies by up to about 0.4 eV (0.7 in SrTiO₃). No shift of a surface species from a free molecule was checked against measurements, and such a one also has the error of the face's vacuum level. The lines are for this coverage, and include the field of the species in the other cells. In three PBEsol tests outside metals, a quarter of the coverage moved a line by 0.14 to 0.37 eV, or 14 to 27% of the species' change to the vacuum level. A line also depends on its structure: bonds 0.02 Å shorter moved one molecule's Hf 4f by 0.22 eV.", "doubts_on_the_structure": ["Each line's atom is described by its bonds in the structure that was used."], "not_calculated": "La's line, which charge transfer splits in two.", "substrate": {"about": "Its own lines are of a hole on one atom near the clean slab's middle, which is only 6 Å under its outermost atoms, moved by their initial-state shifts to the mean of that element's atoms there.", "doubt": "The energy of the hole in O was slow to settle, so such a line, and the shifts from it, are less sure.", "binding_energy_eV": {"O 1s": {"r²SCAN": 532.08, "HSE06": 532.0, "PBEsol": 532.34}}, "standard_deviation_of_those_atoms'_levels_in_r²SCAN_eV": {"O": 0.11}, "electronic_permittivity_in_the_slab's_middle_in_r²SCAN": 4.2, "change_of_the_vacuum_level_from_the_clean_face's_in_r²SCAN_eV": 1.21}, "lines": [{"line": "Al 2p3/2", "atom": "Al1", "which_is": "Al in AlCl2, bonded to 2 Cl, and to 2 O of the surface", "atoms_like_it_with_itself": 1, "bond_lengths_ang": {"Cl": [2.15, 2.19], "surface O": [1.71, 1.79]}, "height_over_the_clean_face's_outermost_heavy_atom_ang": 1.1, "doubt": "Its energy was slow to settle, as La₂O₃'s is without a hole too, and so is a little less sure.", "binding_energy_eV": {"r²SCAN": 77.86, "HSE06": 77.81, "PBEsol": 77.64}, "shifts": [{"from": "free AlCl3's Al bonded to 3 Cl", "eV": {"r²SCAN": -4.78, "HSE06": -4.83, "PBEsol": -4.77}, "initial-state_part_in_r²SCAN_eV": -3.64, "final-state_part_in_r²SCAN_eV": -1.14}], "in_r²SCAN": {"bader_charge_without_and_with_the_hole_e": [2.43, 2.73], "species'_gain_of_bader_electrons_with_the_hole": 0.32, "correction_for_the_hole's_images_already_included_eV": 3.24}}, {"line": "Cl 2p3/2", "atom": "Cl2", "which_is": "Cl in AlCl2, bonded to Al", "atoms_like_it_with_itself": 2, "bond_lengths_ang": {"Al": [2.15]}, "hydrogen_bonds": ["accepted from O, 2.45 Å from the H"], "height_over_the_clean_face's_outermost_heavy_atom_ang": 2.5, "doubt": "Its energy was slow to settle, as La₂O₃'s is without a hole too, and so is a little less sure.", "binding_energy_eV": {"r²SCAN": 203.02, "HSE06": 203.01, "PBEsol": 203.01}, "shifts": [{"from": "free AlCl3's Cl bonded to Al", "eV": {"r²SCAN": -3.41, "HSE06": -3.42, "PBEsol": -3.43}, "initial-state_part_in_r²SCAN_eV": -2.33, "final-state_part_in_r²SCAN_eV": -1.08}], "in_r²SCAN": {"bader_charge_without_and_with_the_hole_e": [-0.83, 0.01], "species'_gain_of_bader_electrons_with_the_hole": 0.14, "range_of_the_like_atoms'_initial-state_shifts_from_this_one_eV": [0.0, 0.08], "correction_for_the_hole's_images_already_included_eV": 3.44}}, {"line": "O 1s", "atom": "O3", "which_is": "surface O bonded to H and 2 La, and to Al of the species", "atoms_like_it_with_itself": 1, "bond_lengths_ang": {"H": [0.96], "La": [2.64, 2.83], "species Al": [1.79]}, "height_over_the_clean_face's_outermost_heavy_atom_ang": 0.2, "doubt": "Its energy was slow to settle, as La₂O₃'s is without a hole too, and so is a little less sure.", "binding_energy_eV": {"r²SCAN": 535.83, "HSE06": 535.8, "PBEsol": 535.77}, "shifts": [{"from": "the substrate's own line", "eV": {"r²SCAN": 3.75, "HSE06": 3.79, "PBEsol": 3.43}, "initial-state_part_in_r²SCAN_eV": 2.02, "final-state_part_in_r²SCAN_eV": 1.73}], "in_r²SCAN": {"bader_charge_without_and_with_the_hole_e": [-1.45, -0.89], "correction_for_the_hole's_images_already_included_eV": 3.12}}, {"line": "O 1s", "atom": "O4", "which_is": "surface O bonded to 3 La, and to Al of the species", "atoms_like_it_with_itself": 1, "bond_lengths_ang": {"La": [2.45, 2.49, 3.07], "species Al": [1.71]}, "height_over_the_clean_face's_outermost_heavy_atom_ang": -0.3, "doubt": "Its energy was slow to settle, as La₂O₃'s is without a hole too, and so is a little less sure.", "binding_energy_eV": {"r²SCAN": 532.9, "HSE06": 532.84, "PBEsol": 533.05}, "shifts": [{"from": "the substrate's own line", "eV": {"r²SCAN": 0.82, "HSE06": 0.84, "PBEsol": 0.71}, "initial-state_part_in_r²SCAN_eV": 0.09, "final-state_part_in_r²SCAN_eV": 0.73}], "in_r²SCAN": {"bader_charge_without_and_with_the_hole_e": [-1.52, -0.88], "correction_for_the_hole's_images_already_included_eV": 3.06}}, {"line": "O 1s", "atom": "O5", "which_is": "surface O bonded to 5 La", "atoms_like_it_with_itself": 1, "bond_lengths_ang": {"La": [2.44, 2.5, 2.64, 2.85, 2.98]}, "height_over_the_clean_face's_outermost_heavy_atom_ang": -3.3, "doubt": "Its energy was slow to settle, as La₂O₃'s is without a hole too, and so is a little less sure.", "binding_energy_eV": {"r²SCAN": 531.61, "HSE06": 531.51, "PBEsol": 531.87}, "shifts": [{"from": "the substrate's own line", "eV": {"r²SCAN": -0.47, "HSE06": -0.5, "PBEsol": -0.47}, "initial-state_part_in_r²SCAN_eV": -0.32, "final-state_part_in_r²SCAN_eV": -0.15}], "in_r²SCAN": {"bader_charge_without_and_with_the_hole_e": [-1.39, -0.85], "correction_for_the_hole's_images_already_included_eV": 2.78}}], "agreement_of_the_functionals": {"shifts_whose_sign_they_agree_on": 5, "shifts_whose_sign_they_disagree_on": 0, "their_mean_span": "0.12 eV, or 4% of the shifts' mean size"}, "clean_face's_top_atoms'_binding_energies_in_r²SCAN_eV": ["O bonded to H and 2 La, 0.0 Å deep: 534.17", "O bonded to H and 3 La, 0.3 Å deep: 534.66", "O bonded to 4 La, 2.4 Å deep: 532.16", "O bonded to 6 La, 3.3 Å deep: 531.82", "O bonded to 5 La, 3.2 Å deep: 531.90"], "structure": {"about": "In Å, with z along the outward normal. The atoms with lines are numbered, and the rest of the species and the slab's nearest atoms follow.", "cell_ang": [[11.786, 0.0, 0.0], [-5.893, 10.207, 0.0], [0.0, 0.0, 25.0]], "atoms": ["Al1 0.00 0.00 0.00", "Cl2 -0.47 -1.52 1.44", "O3 1.57 -0.23 -0.84", "O4 -1.06 0.10 -1.34", "O5 -5.60 -0.03 -4.40", "Cl 0.24 1.94 0.98", "H 2.37 0.18 -0.48", "La -7.38 -0.80 -5.89", "La -1.65 -1.87 -2.68", "H 0.38 -2.86 -0.43", "H -0.93 2.72 -1.05", "La 0.44 1.15 -3.03", "La -5.45 -2.03 -2.90", "H -3.57 -0.54 -0.93", "La -3.54 -0.75 -5.89", "La 2.42 -1.88 -2.71", "H 1.98 2.54 -0.97", "La -7.37 1.63 -2.90", "O -1.02 2.89 -1.99", "O -5.32 2.65 -3.29", "O -3.90 -0.40 -1.83", "O -5.44 -1.94 -6.67", "La -5.44 2.58 -5.82", "O -7.36 -0.46 -1.70", "O 2.17 2.53 -1.91", "O 0.40 -1.21 -3.64", "O 0.43 -2.99 -1.39", "H -7.28 -1.04 -0.93", "O -1.77 0.64 -4.27", "La -3.22 1.78 -2.73"]}, "run_times": ["the ground state of a slab in VASP, in PBEsol and then r²SCAN and then HSE06, with its answer to a field (110 atoms): 4,734 s on 16 vCPUs (AMD EPYC).", "a core hole of a slab in VASP, in PBEsol and then r²SCAN and then HSE06, 5 runs (110 atoms): 1,628 to 2,747 s each on 16 vCPUs (AMD EPYC, Intel Xeon)."]}